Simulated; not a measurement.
{"formula": "BaSi2O5", "space_group": "Pnma", "property": "relaxed structure and ground state", "method": {"name": "r²SCANh", "program": "dft", "in_general": "The crystal is relaxed with density functional theory in a plane-wave PAW code, using r²SCANh, a hybrid of r²SCAN with a tenth of exact exchange, with spin. DFT starts from a learned potential's guess (PET-MAD or PET-OMat) where that lies near the starting structure, and from the starting structure too where the guess goes far. A few collinear magnetic orders are tried wherever a moment survives, and the relaxation keeps the starting symmetry unless such an order lowers it. All this is at 0 K, for perfectly ordered crystals, without zero-point energy, spin–orbit coupling, a Hubbard U or long-range dispersion forces. Here r²SCAN relaxes each crystal first and searches its magnetic orders. r²SCANh then relaxes it again on a coarser k-mesh, and its energy is corrected to the usual mesh by the change that r²SCAN shows between the two. That leaves an error of about 2 meV per atom in an insulator, and up to 20 in a metal. Where both functionals give a crystal no moments and a gap of over 0.15 eV, and r²SCAN shows that the coarser mesh displaces its structure, that is corrected in the same way."}, "structure": {"cell": {"a": 13.538, "b": 7.687, "c": 4.628}, "sites": [["Ba", "4c", 0.0437, 0.25, 0.2156], ["Si", "8d", 0.1835, 0.5481, 0.6383], ["O", "4c", 0.3382, 0.25, 0.0468], ["O", "8d", 0.0867, 0.0375, 0.7618], ["O", "8d", 0.2191, 0.0534, 0.3462]], "relaxed_in": "r²SCANh", "starting_structure": "a measured one from the Crystallography Open Database", "before_relaxation": {"space_group": "Pnma", "cell": {"a": 13.53, "b": 7.69, "c": 4.63}, "sites": [["Ba", "4c", 0.045, 0.25, 0.213], ["Si", "8d", 0.183, 0.55, 0.637], ["O", "4c", 0.348, 0.25, 0.02], ["O", "8d", 0.084, 0.03, 0.772], ["O", "8d", 0.22, 0.06, 0.354]]}}, "values": {"volume_Å3_per_atom": 15.05, "density_g_per_cm3": 3.77, "formation_energy_eV_per_atom": -3.203, "band_gap_eV": 6.38, "least_direct_gap_eV": 6.55, "magnetic_order": "none"}, "measured": ["Measured at an unlisted temperature: a = 13.530 Å, b = 7.690 Å and c = 4.630 Å (Douglass, American Mineralogist 43, 517, 1958; COD 9000082). The relaxed volume is the same. In the measured cell, the relaxed fractional coordinates put every atom within 0.19 Å of its measured place."], "notes_on_the_results": {"notes": ["Relaxed BaSi₂O₅: space group Pnma, 32 atoms in the primitive cell, 15.05 Å³ per atom, 3.77 g/cm³", "Neighbours: Ba has 9 O at 2.72 to 3.07 Å. Si has 4 O (1 at 1.57, 2 at 1.63 and 1 at 1.64 Å) [SiO₄ tetrahedron, angles 105 to 118°]. O1 has 2 Si at 1.64 Å (143° apart) and 1 Ba at 2.99 Å. O2 has 1 Si at 1.57 Å and 3 Ba (1 at 2.72, 1 at 2.83 and 1 at 3.07 Å). O3 has 2 Si at 1.63 Å (136° apart) and 1 Ba at 2.88 Å. The shortest Si–Si distance is 3.02 Å and Ba–Si 3.51 Å.", "DFT ends in this structure both from the starting structure and from a learned potential's guess. Those two relaxations were in r²SCAN, from whose result r²SCANh went on.", "Formation energy: −3.203 eV per atom, from bcc Ba (space group Im-3m), Si (space group Fd-3m) and O₂ molecules.", "Magnetism: no moments.", "r²SCAN had relaxed the crystal to 15.11 Å³ per atom.", "Band gap (r²SCANh): 6.38 eV, indirect, from the zone-boundary point k = (0, 0.5, 0) to Γ. The least direct gap is 6.55 eV, at Γ. On this structure r²SCAN's gap is 5.52 eV, and its least direct gap is 5.70 eV. Here k is in the reciprocal axes of the conventional cell."]}, "run_times": {"this_calculation": ["The learned potential PET-MAD, first guess at the structure, which DFT may not use (32 atoms): 14 s on 4 vCPUs (AMD EPYC).", "r²SCAN single point, 3 runs (32 atoms): from 6 s (6 k-points) to 29 s (24 k-points, spin-polarised) on 4 vCPUs (AMD EPYC), summing to 56 s.", "r²SCAN single point, 2 runs (32 atoms, 108 k-points): 8 to 13 s each on 16 vCPUs (AMD EPYC).", "r²SCAN relaxation, 2 runs (32 atoms, 6 steps): 7 s (24 k-points) and 12 s (12 k-points) on 16 vCPUs (AMD EPYC).", "r²SCANh relaxation (32 atoms, 6 k-points, 6 steps): 43 s on 16 vCPUs (AMD EPYC).", "r²SCAN single point with band energies (32 atoms, 24 k-points, bands at 45 k-points): 9 s on 16 vCPUs (AMD EPYC).", "r²SCAN single point with band energies (32 atoms, 24 k-points, bands at 8 k-points): 14 s on 4 vCPUs (AMD EPYC).", "r²SCANh single point with band energies (32 atoms, 18 k-points, bands at 1 k-point): 34 s on 16 vCPUs (AMD EPYC).", "Together these used 39 vCPU-minutes."]}}